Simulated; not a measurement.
{"formula": "CsAcS2", "space_group": "R-3m", "property": "effective masses", "method": {"name": "r²SCAN+rVV10 without spin–orbit coupling or phonons, as the bare bands' conductivity masses, averaged over each edge's carriers at 300 K", "program": "The DFT code and BoltzTraP2 26.3.1", "known_error": "In our tests against HSE06 with spin–orbit coupling, r²SCAN's mean masses were 8% off for the electrons of 12 semiconductors and 13% off for the holes of nine, which were mostly too light."}, "notes": ["A carrier's mass is the harmonic mean over directions.", "The distance to the next band is the least at one k-point, among the states within 0.1 eV of the edge.", "Spin–orbit coupling on its heavy atoms can change the masses markedly.", "Coordinates of k are in the reciprocal axes of the conventional cell.", "The remaining notes are on the crystal's structure and ground state.", "The gap in r²SCAN+rVV10 is typically 20 to 30% too narrow, by our tests."], "structure": {"cell": {"a": 4.453, "c": 24.172}, "sites": [["Cs", "3a", 0, 0, 0], ["Ac", "3b", 0, 0, 0.5], ["S", "6c", 0, 0, 0.2316]], "relaxed_in": "r²SCAN+rVV10", "starting_structure": "a calculated one from the Open Quantum Materials Database"}, "values": {"electron_mass_mₑ": 0.54, "electron_masses_by_direction_mₑ": {"in the ab plane": 0.53, "along c": 0.58}, "electron_density_of_states_mass_mₑ": 1.3, "effective_density_of_conduction_states_at_300_K_per_cm3": 3.6e+19, "conduction_bottom_at": "zone-boundary point k = (0, 0.5, 1)", "distance_to_the_next_conduction_band_eV": 2.24, "hole_mass_mₑ": 1.9, "hole_masses_by_direction_mₑ": {"in the ab plane": 1.7, "along c": 2.2}, "hole_density_of_states_mass_mₑ": 6.7, "effective_density_of_valence_states_at_300_K_per_cm3": 4.3e+20, "valence_top_at": "near k = (0.26, 0, 1)", "distance_to_the_next_valence_band_eV": 0.0}, "ground_state": {"method": "r²SCAN+rVV10", "program": "dft", "energy_above_hull_meV_per_atom": 0, "magnetic_order": "none"}, "run_times": {"this_property": ["r²SCAN+rVV10 single point with band energies, 5 runs (4 atoms, 64 k-points): from 12 s (bands at 1 k-point) to 31 s (bands at 279 k-points) on 4 vCPUs (Intel Xeon), summing to 96 s.", "r²SCAN+rVV10 single point with band energies, 2 runs (4 atoms, 64 k-points, bands at 320 k-points): 12 s each on 16 vCPUs (Intel Xeon).", "BoltzTraP2, band interpolation and Boltzmann transport (4 atoms, 4 bands, 620 irreducible k-points): 25 s on 4 vCPUs (Intel Xeon).", "Together these used 14 vCPU-minutes."]}}